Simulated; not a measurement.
{"formula": "Y2AgF7", "space_group": "R-3m", "property": "phonon spectrum", "method": {"name": "harmonic phonons by finite displacements in r²SCAN", "program": "The DFT code for the forces and phonopy 4.13 for the interpolation, with our own scripts for the force constants and sums", "known_error": "In our tests of r²SCAN on insulators without moments, the highest optical frequency at Γ, without any longitudinal shift, was typically 1.3% from the measured one (91 crystals) and the entropy at 298 K 1.2% (62), with nine in ten within about 6 and 4%, but one soft polar mode was 30% too low."}, "notes": ["The force constants are from frozen waves at 8 distinct wavevectors, on a superlattice that is at least 15 Å across.", "The LO–TO splitting is from Born charges and ε∞ found by perturbation theory with r²SCAN.", "The optical frequencies at Γ are without the shift of the longitudinal modes.", "The sums over the modes are given whether or not the crystal survives to each temperature, and leave out anharmonicity and thermal expansion.", "An instability between the calculated wavevectors could be missed, as could a weak one to a uniform strain.", "The Debye temperature is that of a Debye spectrum with the same mean frequency, and can lie far from the usual one, which rests on the sound waves.", "The dispersion's lines are in the reciprocal axes of the conventional cell, and run from Γ up to the wave that doubles the primitive cell. A point with * is interpolated, which is least sure for the lowest branches, and can make a real mode imaginary. At ζ = 0 the longitudinal modes have their shift for that direction.", "Wavevectors q are in the reciprocal axes of the conventional cell.", "The remaining notes are on the crystal's structure and ground state.", "r²SCAN puts Cu's and Ag's filled d levels too high, so such a compound's gap is typically 1 to 2 eV too narrow, and can close."], "structure": {"cell": {"a": 3.937, "c": 32.615}, "sites": [["Ag", "3a", 0, 0, 0], ["Y", "6c", 0, 0, 0.4331], ["F", "3b", 0, 0, 0.5], ["F", "6c", 0, 0, 0.0848], ["F", "6c", 0, 0, 0.2194], ["F", "6c", 0, 0, 0.3672]], "relaxed_in": "r²SCAN", "starting_structure": "a calculated one, made by putting other elements into a structure from the Materials Project or the Crystallography Open Database and relaxing it with the learned potential PET-OMat"}, "values": {"has_imaginary_modes": false, "highest_frequency_cm-1": 575, "optical_frequencies_at_gamma_cm-1": [44, 44, 60, 60, 106, 137, 137, 140, 140, 142, 165, 165, 220, 221, 257, 262, 262, 264, 264, 303, 366, 425, 425, 425, 425, 486, 517], "highest_longitudinal_frequency_at_gamma_cm-1": 575, "frequencies_at_zone_boundary_cm-1": {"q = (0, 0, 3/2)": [28, 28, 29, 29, 62, 62, 64, 87, 133, 133, 146, 146, 150, 163, 163, 221, 221, 262, 262, 264, 264, 272, 302, 425, 425, 425, 425, 469, 484, 575], "q = (0, 1/2, 1)": [46, 58, 72, 84, 110, 114, 120, 124, 130, 134, 137, 166, 176, 187, 198, 234, 244, 261, 268, 286, 289, 329, 330, 372, 380, 409, 413, 414, 465, 504], "q = (1/2, 0, 1/2)": [53, 58, 73, 94, 103, 105, 118, 129, 130, 135, 139, 162, 176, 194, 199, 220, 259, 262, 266, 275, 295, 325, 331, 369, 384, 409, 413, 414, 465, 504]}, "dispersion_cm-1": {"(ζ, 0, 0)": {"ζ = 0": [0, 0, 0, 44, 44, 60, 60, 106, 137, 140, 140, 142, 149, 165, 195, 220, 221, 257, 262, 262, 264, 303, 366, 425, 425, 425, 425, 433, 486, 517], "ζ = 3/4": [45, 50, 78, 85, 85, 92, 106, 133, 133, 134, 139, 142, 161, 172, 182, 220, 239, 262, 266, 267, 280, 335, 343, 395, 410, 419, 420, 420, 474, 516], "ζ = 3/2": [46, 58, 72, 84, 110, 114, 120, 124, 130, 134, 137, 166, 176, 187, 198, 234, 244, 261, 268, 286, 289, 329, 330, 372, 380, 409, 413, 414, 465, 504]}, "(ζ, ζ, 0)": {"ζ = 0": [0, 0, 0, 44, 44, 60, 60, 106, 137, 140, 140, 142, 149, 165, 195, 220, 221, 257, 262, 262, 264, 303, 366, 425, 425, 425, 425, 433, 486, 517], "ζ = 1/3*": [68, 72, 81, 92, 95, 109, 112, 132, 158, 162, 185, 185, 192, 195, 202, 209, 217, 233, 239, 243, 273, 365, 366, 367, 367, 373, 378, 421, 483, 510], "ζ = 1/2": [46, 58, 72, 84, 110, 114, 120, 124, 130, 134, 137, 166, 176, 187, 198, 234, 244, 261, 268, 286, 289, 329, 330, 372, 380, 409, 413, 414, 465, 504]}, "(0, 0, ζ)": {"ζ = 0": [0, 0, 0, 44, 44, 60, 60, 118, 137, 137, 140, 140, 142, 165, 165, 220, 221, 262, 262, 264, 264, 272, 303, 425, 425, 425, 425, 466, 486, 575], "ζ = 3/4*": [15, 15, 38, 39, 39, 61, 61, 106, 135, 135, 144, 144, 147, 164, 164, 220, 221, 262, 262, 264, 264, 272, 302, 425, 425, 425, 425, 468, 485, 575], "ζ = 3/2": [28, 28, 29, 29, 62, 62, 64, 87, 133, 133, 146, 146, 150, 163, 163, 221, 221, 262, 262, 264, 264, 272, 302, 425, 425, 425, 425, 469, 484, 575]}}, "density_of_states": {"bin_width_cm-1": 40, "percent_of_modes": [1, 10, 12, 14, 12, 6, 12, 3, 6, 8, 9, 3, 3, 0, 0]}, "mean_frequency_cm-1": 234, "mean_frequency_by_element_cm-1": {"Ag": 79, "Y": 192, "F": 268}, "debye_temperature_of_the_mean_frequency_K": 449, "widest_gap_cm-1": 18, "branch_groups": [{"branches": 29, "range_cm-1": [0, 486], "kinetic_energy_percent": {"F": 69, "Y": 21, "Ag": 10}}, {"branches": 1, "range_cm-1": [504, 575], "kinetic_energy_percent": {"F": 96}}], "zero_point_energy_meV_per_atom": 43.6, "vibrational_free_energy_meV_per_atom": {"50 K": 43, "100 K": 40, "200 K": 25, "298 K": 0, "600 K": -116, "1000 K": -328}, "vibrational_entropy_J_per_K_mol_atoms": {"50 K": 2.9, "100 K": 8.9, "200 K": 19.9, "298 K": 28.2, "600 K": 44.4, "1000 K": 56.9}, "isochoric_heat_capacity_J_per_K_mol_atoms": {"50 K": 5.6, "100 K": 12.2, "200 K": 19.3, "298 K": 21.9, "600 K": 24.1, "1000 K": 24.6}, "isochoric_specific_heat_at_298_K_J_per_g_K": 0.524, "mean_on_site_force_constant_N_per_m": {"Ag": 46, "Y": 246, "F": 100}, "rms_displacement_along_one_axis_at_298_K_Å": {"Ag": 0.124, "Y": 0.081, "F": 0.126}, "rms_displacement_along_one_axis_at_0_K_Å": {"Ag": 0.047, "Y": 0.037, "F": 0.068}, "rms_displacement_by_axis_at_298_K_Å": {"Ag": {"c": 0.116, "perpendicular to c": 0.128}, "Y": {"c": 0.09, "perpendicular to c": 0.076}, "F": {"c": 0.13, "perpendicular to c": 0.124}}}, "ground_state": {"method": "r²SCAN", "program": "dft", "energy_above_hull_meV_per_atom": 64, "magnetic_order": "none"}, "notes_on_the_results": {"notes": ["The zone's boundary is listed only where a wave doubles the cell. The softest mode there has 39% of its kinetic energy on Ag, 37% on Y and 24% on F, and moves the atoms mostly perpendicular to c. Ag moves furthest."]}, "run_times": {"this_property": ["r²SCAN single point, 13 runs (10 atoms, 128 k-points): 9 to 19 s each on 4 vCPUs (AMD EPYC), summing to 3.5 min.", "r²SCAN single point, 64 runs: from 7 s (20 atoms, 64 k-points) to 35 s (40 atoms, 32 k-points) on 16 vCPUs, summing to 22 min.", "r²SCAN DFPT permittivity and Born charges with their ground state (10 atoms, 100 k-points, further k-points of its own for the field's response): 14 s on 16 vCPUs (AMD EPYC).", "phonopy, phonon spectrum and thermal properties from given force constants (10 atoms): 3 s on 4 vCPUs (AMD EPYC).", "phonopy, phonon density of states from given force constants (10 atoms): 3 s on 4 vCPUs (AMD EPYC).", "phonopy, phonon dispersion from given force constants (10 atoms): 2 s on 4 vCPUs (AMD EPYC).", "Together these used 6.3 vCPU-hours."]}}